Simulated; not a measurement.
{"formula": "Mg2Ir3PtSi4", "space_group": "P-4m2", "property": "electric field gradients and quadrupole couplings", "method": {"name": "r²SCAN", "program": "dft", "known_error": "These runs use's own PAW data, which differ from the ground state's."}, "notes": ["The gradients are for atoms at rest. Vzz is the tensor's principal value of largest size. A coupling is the size of eQVzz/h, for the isotope's tabulated quadrupole moment Q (Stone, IAEA, INDC(NDS)-0833, 2021). A site's number counts its element's sites in the structure's order.", "Spin–orbit coupling is left out, which can move the gradients at and beside Pt and Ir. In our tests it moved some heavy elements' by next to nothing, and Bi's in Bi₂Se₃ by over half.", "We haven't compared a gradient at Pt with measurement, so the known error doesn't cover it."], "caution": "Some of these results are doubtful; see the notes after them.", "values": {"sites": {"Mg": {"Vzz_1e21_V_per_m2": 1.24, "asymmetry": 0.01, "isotope": "25Mg", "quadrupole_coupling_size_MHz": 5.95, "highest_NQR_line_MHz": 1.79}, "Pt": {"Vzz_1e21_V_per_m2": 23.0, "asymmetry": 0.0}, "Ir1": {"Vzz_1e21_V_per_m2": 15.4, "asymmetry": 0.0, "Vzz_axis": "along c", "isotope": "191Ir", "quadrupole_coupling_size_MHz": 304, "highest_NQR_line_MHz": 152}, "Ir2": {"Vzz_1e21_V_per_m2": -21.2, "asymmetry": 0.13, "Vzz_axis": "along c (towards a neighbouring Si)", "isotope": "191Ir", "quadrupole_coupling_size_MHz": 418, "highest_NQR_line_MHz": 209}, "Si1": {"Vzz_1e21_V_per_m2": -1.95, "asymmetry": 0.0}, "Si2": {"Vzz_1e21_V_per_m2": -1.92, "asymmetry": 0.0}, "Si3": {"Vzz_1e21_V_per_m2": -4.07, "asymmetry": 0.42}}}, "structure": {"cell": {"a": 3.907, "c": 10.349}, "sites": [["Mg", "2g", 0, 0.5, 0.2537], ["Pt", "1a", 0, 0, 0], ["Ir", "1b", 0.5, 0.5, 0], ["Ir", "2g", 0, 0.5, 0.6367], ["Si", "1c", 0.5, 0.5, 0.5], ["Si", "1d", 0, 0, 0.5], ["Si", "2g", 0, 0.5, 0.8637]], "relaxed_in": "r²SCAN", "starting_structure": "a guess, made by putting other elements into a known structure and scaling its cell"}, "ground_state": {"method": "r²SCAN", "program": "dft", "energy_above_hull_meV_per_atom": 67, "magnetic_order": "none"}, "notes_on_the_results": {"notes": ["By Löwdin's projections in the DFT code, Ir1's d orbitals hold 8.21 electrons, and dxy + dx²−y² − (dxz + dyz)/2 − dz² is −0.19, with z along the axis of Vzz; Ir2's d orbitals hold 8.28 electrons, and dxy + dx²−y² − (dxz + dyz)/2 − dz² is +0.09, with z along the axis of Vzz. These counts move charge from anions to cations, so they compare only between sites with like neighbours, and to about 0.03 electron. A positive imbalance makes Vzz more positive, but uneven p orbitals, which aren't counted, often outweigh it.", "The gradient at Pt is what is left of large parts that cancel.", "The gradient at Ir1 and Ir2 is less sure than the known error says.", "At Mg, Pt, Si1, Si2 and Si3, a coarser mesh of k-points may change the gradient by up to a quarter, or by 0.04 × 10²¹ V/m² where it is small."]}, "run_times": {"this_property": ["r²SCAN single point with electric field gradients (10 atoms, 2,560 k-points): 80 s on 4 vCPUs (Intel Xeon).", "r²SCAN single point with electric field gradients on a coarser k-mesh as a check (10 atoms, 1,152 k-points): 90 s on 4 vCPUs (Intel Xeon).", "r²SCAN single point (10 atoms, 588 k-points): 28 s on 4 vCPUs (AMD EPYC).", "Together these used 13 vCPU-minutes."]}}